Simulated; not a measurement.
{"formula": "MgCdO2", "space_group": "R-3m", "property": "point defect", "of": {"defect": "Li on Mg's site"}, "method": {"name": "r²SCAN supercell at one k-point, searched from several starting structures in PBEsol, relaxed in VASP, given its energies by single points in our DFT code, corrected for its size, and set against HSE06's band edges", "program": "VASP 6.6.1 for the supercells' structures, with our DFT code for their energies, our DFT code for the band edges and the permittivity, and pydefect 0.10.1 for the correction", "known_error": "Twenty-four acceptors' levels were 0.26 eV from measured ones on average, and mostly too deep, and localised holes were up to 0.8 eV too deep; formation energies were 0.5 eV off for Schottky and Frenkel pairs, nearly all in halides, and a like calculation of neutral oxygen vacancies was 0.8 eV off. All those tests but the oxygen vacancies' had VASP's energies for the supercells, and not our DFT code's. The cells weren't relaxed again in our DFT code, which would usually change the energies only slightly."}, "notes": ["Charges from +1 to −1 were calculated, in a supercell of 72 atoms whose images lie 9.5 Å apart. There, at one mean-value k-point, away from Γ, VASP relaxed nine defect structures with PBEsol, and then, with r²SCAN, the best at each charge that the defect held. A relaxation stops, often at its first step in the second functional, once it is predicted to gain under 4 meV more in the first or 8 meV in the second, and that gain is counted. One that runs out of steps may have up to 50 meV left. The size correction (after Kumagai and Oba) uses a static permittivity of 13.5 to 14.9 by axis.", "This Li has no valence electron left to give once the defect's charge is −1, so at +1 the further holes are on the host's atoms. Only the nearest neighbours are listed, so longer bonds may be left out. HSE06 often makes so wide a gap too narrow, by a few tenths of an eV or, in the widest, by over 2 eV, so levels may lie further from one edge or both than is given, and one just inside the true gap may be missed. The edges' error also passes into the formation energies of charged states, and of those with a shallow or localised carrier.", "The remaining notes are on the crystal's structure and ground state.", "The gap of an oxide of Zn, Cd, In or tetravalent Sn in r²SCAN is often half the real one."], "caution": "Some of these results are doubtful; see the notes after them.", "structure": {"cell": {"a": 3.139, "c": 15.717}, "sites": [["Mg", "3a", 0, 0, 0], ["Cd", "3b", 0, 0, 0.5], ["O", "6c", 0, 0, 0.2604]], "relaxed_in": "r²SCAN", "starting_structure": "a calculated one from the Open Quantum Materials Database"}, "values": {"host_band_gap_eV": 2.93, "stable_charges": null, "transition_levels": [{"charges": "+1/0", "above_valence_band_eV": null, "below_conduction_band_eV": null}, {"charges": "0/-1", "above_valence_band_eV": null, "below_conduction_band_eV": null}], "formation_energy_with_fermi_level_at_valence_band_top_eV": {"+1": null, "0": 1.35, "-1": 2.06}, "formation_energy_with_fermi_level_in_mid_gap_eV": 0.6, "growth_for_these_energies": {"favours_the_defect": "most", "chemical_potentials_from_elements_at_0_K_eV": {"Li": -2.43, "Mg": -4.85}, "in_equilibrium_with": ["the phases into which the crystal would decompose, in its place", "O₂ gas at 1000 K and 1 bar", "solid CdO from the Materials Project", "solid MgO from the Materials Project", "solid Li₂CdO₂ from OQMD"]}, "unpaired_electrons": {"+1": null, "0": 1, "-1": 0}}, "ground_state": {"method": "r²SCAN", "program": "our DFT code", "energy_above_hull_meV_per_atom": 59, "magnetic_order": "none"}, "notes_on_the_results": {"notes": ["Aligned by the mean electrostatic potential, HSE06's valence-band top lies 0.76 eV below r²SCAN's, and its conduction-band bottom 0.13 eV above r²SCAN's, whose gap is 2.04 eV with the supercell's settings. Unless it is said below, a deep level stays put while those edges move, so its depth changes by that edge's shift.", "The formation energies and levels are from single points in our DFT code with r²SCAN, at the same k-point, on the structures that VASP relaxed: the perfect cell's and the defect's at charges of +1 and −1, and also as the trapped hole distorts it. The elements' energies are our DFT code's too, as the chemical potentials are. The structures, the spins, the orbitals that decide which states count and the relaxation that follows a capture are VASP's. So are r²SCAN's own gap and band edges above.", "The level (+1/0) isn't settled, since if the localised hole comes out too deep, it comes out too near the valence band. At the level (0/−1) the hole is localised on and around one O (one with 3 Cd, 1 Li and 2 Mg neighbours). Its energy is taken from the orbital that it empties, in the distorted cell with that orbital filled, since r²SCAN would spread it out, and moves with the valence-band top from r²SCAN to HSE06. In our tests holes that spread this far over their neighbours came out 0.2 to 0.3 eV too deep in a cell of the usual size.", "At a charge of −1, it has 6 O at 2.21 to 2.24 Å, where Mg had 6 O at 2.14 Å. At a charge of +1, it has 6 O at 1.97 to 2.32 Å, where Mg had 6 O at 2.14 Å, and lies 0.3 Å off the site, and two O have formed a bond of 1.56 Å. At a charge of 0 the defect has the localised hole. 35% of its orbital is on one O, with 14% on one Cd and 16% in all on two more O, up to 4.4 Å away. The first O's 2 bonds to Mg, of 2.11 Å, lengthen by 0.03 Å, its bond to Li, of 2.22 Å, lengthens by 0.29 Å, and its 3 bonds to Cd, of 2.28 to 2.32 Å, change by between −0.08 and +0.06 Å.", "These energies put the crystal 59 meV per atom above its competing phases of other formulas, so it is taken as level with them, which narrows the chemical potentials' range or fixes them.", "The following capture's numbers are only for information, and aren't settled, since the carrier is loosely trapped, and in GaN such a one's emission came out 0.8 eV too low. At a charge of 0 the defect can capture an electron from the conduction-band bottom, which frees 2.22 eV. The atoms then move, by 1.3 amu^½ Å in mass-weighted distance, and give 0.62 eV to phonons, so the emission peaks at 1.60 eV. Of that relaxation, 0.33 eV is the correction for the cell's size, mostly for the ions' polarisation beyond it. The motion and its forces are only those within the cell. By the forces that set off that motion, the phonons' mean energy is 56 meV, and so the Huang–Rhys factor is 11. That makes the band 0.44 eV wide at half its height in the cold, and 0.49 eV at 300 K. The two states' parabolas cross 1.0 eV up, which is the classical barrier to capture without light. Any error in HSE06's gap passes into these energies.", "Whether the perfect crystal traps a hole as deeply isn't known.", "O₂ is taken as no richer than at 1000 K and 1 bar, and all else is at 0 K. With the Fermi level less than 0.87 eV below the conduction-band bottom its energy is below zero, so it would form until it had pushed the Fermi level back. No growth is in equilibrium with so unstable a crystal. Its own atoms' chemical potentials are on average 0.06 eV higher than those that are used, and one element's may be many times that, which would shift the formation energies, but not the levels.", "With two or more holes, this defect may have a lower structure than the search found, since two O atoms can then bond, and not every pair was tried. So the values that this is likeliest to change aren't given, and the others are for the structures that were found."]}, "run_times": {"this_property": ["Our DFT code, r²SCAN single point, 5 runs: from 2 s (4 atoms, 256 k-points) to 29 s (72 atoms, 1 k-point, charged cell) on 4 vCPUs (Intel Xeon), summing to 2.0 min.", "Our DFT code, HSE06 single point with band energies (4 atoms, 256 k-points, bands at 2 k-points): 16 s on 16 vCPUs (AMD EPYC).", "Our DFT code, r²SCAN single point with band energies (4 atoms, 500 k-points, bands at 4 k-points): 9 s on 4 vCPUs (Intel Xeon Platinum 8124M).", "Our DFT code, r²SCAN DFPT Γ-point phonons, permittivity and Born charges with their ground state (4 atoms, 432 k-points, further k-points of its own for the field's response): 20 s on 4 vCPUs (Intel Xeon 6975P-C).", "pydefect, finite-size charge corrections, 15 runs: 2 to 4 s each on 4 vCPUs, summing to 36 s.", "Our DFT code, r²SCAN single point with band energies (4 atoms, 500 k-points, bands at 28 k-points): 5 s on 4 vCPUs (Intel Xeon).", "Its runs, timed or not, include those on the perfect crystal, and any on an element, but not those behind its hull of competing phases."]}}